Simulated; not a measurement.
{"material": "amorphous SiO₂/largely crystalline HfO₂ with an oxide layer of 75% V and 25% Mg", "family": "dipole layers between amorphous silica and largely crystalline hafnia", "design": {"dopant": "Mg", "codopant": "V", "share": 75}, "added_cations_1e14_per_cm2": {"Mg": 1.81, "V": 5.44}, "method": "Learned potentials made this structure. NEP89 quenched the two films, and PET-MAD relaxed them, and then, with every mass set to 25 u, melted the middle of the stack at 5000 K, held it at 3200 K for 4.5 ps, cooled it to 1400 K in 9 ps and then to 100 K, and relaxed it. r²SCAN at 500 eV (PAW, Γ point, dipole correction) then relaxed it for up to 12 steps, towards 0.12 eV/Å. Atoms tagged 0 stayed where the potentials put them, and those tagged 2 moved as one body. The undoped stacks' and crystalline oxides' values were calculated beforehand in the DFT code, with the same PAW files. A threshold shift is the vacuum step of a blank, which is the same stack with a layer of HfO₂, less this stack's.", "check_against_measurements": "This method missed its check: for six elements, differences between mean shifts were 0.32 V off, where 0.25 was allowed and predicting no change gives 0.44. That supports a large change's direction, and not its size. The other quantities are unchecked. No measured shift was compared for V.", "limits": "There is no silicon channel, gate metal or fixed charge, and the layer was put at the interface by hand. The potentials have no explicit long-range electrostatics. PET-MAD's energies favour large dipoles more than r²SCAN's do, so it probably exaggerates differences between layers. The slab's free faces can set its gap. The melt's height is fixed by an assumed volume for each oxide, which the added thickness mostly repeats.", "note": "This is one small glass. Its step scatters from glass to glass by 0.6 to 1.2 V, depending on the layer, so only the mean of many is a prediction. A state's shares are as the DFT code divides it among the atoms, and another division would give other shares.", "zero_of_the_shifts": "The blank only adds HfO₂ to HfO₂, which should shift nothing, yet its vacuum step lies 0.26 ± 0.05 V from that of the stack with no layer, for an unknown cause. So the zero of these shifts is unsure by about that much, and those from the blank were mostly more negative than the measured ones. This layer's mean shift is negative from the blank and positive from the stack with no layer, so the calculation doesn't show which way it moves a threshold.", "threshold_shift_of_all_cells_V": {"mean": -0.154, "standard_error": 0.07, "cells": 122, "mean_from_the_stack_with_no_layer": 0.121}, "r2SCAN": {"vacuum_step_hafnia_less_silica_eV": -0.883, "slab_gap_eV": 1.702, "highest_filled_state_shares": {"Si": 0.0, "O": 0.95, "Hf": 0.05, "V": 0.0, "Mg": 0.0}, "lowest_empty_state_shares": {"Si": 0.01, "O": 0.25, "Hf": 0.0, "V": 0.73, "Mg": 0.0}, "threshold_shift_V": -1.259, "largest_force_left_eV_per_angstrom": 0.07, "dopants": {"Mg": {"effective_coordination_number": 4.55, "oxygen_bond_angstrom": 2.05, "share_of_its_oxygens_on_Si": 0.2, "share_of_its_oxygens_on_Hf": 0.8}, "V": {"effective_coordination_number": 4.0, "oxygen_bond_angstrom": 1.737, "share_of_its_oxygens_on_Si": 0.27, "share_of_its_oxygens_on_Hf": 0.58}}, "Si_O_Si_bridges": 44, "oxygens_on_one_Si": 8, "O_O_bonds": 0}, "structure_from_the_learned_potentials": {"cell_angstrom": [10.5, 10.5, 30.0], "elements": "Si Si O O O Si O Si Si O O Si O O Si O O O O O O Si O O Si Si Si Si O O O Si O O O O Si O Si O O O O O Si O O O Si O O Si O Si O O Si O O O Si O Si O O O O O Si O Si O Hf O Hf O O O O O O O O O Hf Hf Hf Hf O O O O O O O Hf Hf Hf O O O O O Hf Hf O O O O Hf O Hf O O O Hf O Hf Hf O Hf O O Hf O O O O Hf Hf Hf O Hf O O O O O Hf O Hf O O O O O O O O O V V Mg O O O O V V O Mg V O O O O O V O", "tags": "1101001110111000010010110100001001100010000000110111110001011111001110111111111111212121212221121122212222212222121221221212122121211121211112221111111111111111111111111", "positions_angstrom": [[10.062, 5.224, 12.816], [6.722, 8.164, 9.491], [6.332, 1.3, 5.416], [3.655, 4.504, 11.905], [5.314, 8.679, 8.624], [4.929, 1.329, 6.27], [3.468, 1.489, 12.369], [7.822, 4.163, 10.822], [2.852, 1.671, 13.861], [9.841, 3.925, 7.143], [6.358, 4.798, 11.222], [10.27, 2.419, 14.254], [1.419, 3.131, 11.502], [1.359, 10.039, 5.663], [8.41, 9.022, 7.61], [3.289, 8.158, 5.843], [5.456, 6.79, 6.639], [9.026, 5.049, 11.538], [3.045, 9.826, 7.856], [9.927, 9.384, 7.181], [4.43, 6.333, 10.264], [8.284, 3.799, 7.605], [1.82, 0.789, 10.44], [4.112, 10.214, 18.885], [10.483, 0.13, 6.308], [8.636, 7.452, 14.292], [7.74, 1.018, 6.19], [6.879, 6.454, 7.334], [4.402, 2.863, 6.35], [0.426, 1.409, 7.178], [9.888, 1.372, 11.031], [3.821, 6.833, 6.622], [3.861, 0.31, 5.58], [6.075, 8.846, 13.561], [10.003, 3.897, 13.713], [8.003, 7.577, 7.005], [0.567, 2.962, 7.569], [3.082, 6.84, 8.1], [0.771, 2.03, 10.504], [7.867, 2.301, 7.177], [8.279, 9.181, 9.202], [9.19, 0.723, 5.437], [6.716, 6.516, 8.953], [3.444, 5.372, 5.996], [4.472, 10.071, 8.629], [1.948, 3.514, 6.995], [2.59, 5.243, 15.847], [4.286, 0.062, 10.162], [2.856, 9.693, 6.225], [7.243, 6.59, 13.993], [7.766, 2.72, 11.557], [3.352, 5.764, 9.228], [6.7, 8.318, 11.091], [8.594, 1.415, 12.019], [8.104, 3.951, 9.197], [0.556, 2.949, 9.187], [3.469, 4.04, 6.945], [1.261, 1.898, 13.881], [7.447, 10.14, 6.972], [10.141, 2.477, 15.874], [4.931, 5.485, 11.544], [3.059, 9.461, 12.176], [2.074, 4.601, 11.461], [1.107, 5.493, 12.388], [3.98, 4.497, 8.45], [5.157, 0.792, 7.803], [2.019, 5.301, 9.999], [7.558, 0.162, 11.949], [3.141, 0.323, 11.268], [7.414, 4.981, 6.909], [7.23, 9.149, 12.415], [8.578, 8.614, 13.144], [7.674, 8.755, 20.042], [5.614, 1.619, 17.983], [7.682, 1.562, 20.504], [1.965, 1.576, 16.967], [7.846, 0.061, 17.736], [4.894, 4.085, 16.956], [9.976, 5.016, 17.108], [4.607, 4.981, 19.8], [3.847, 2.715, 19.248], [6.203, 8.532, 18.248], [2.339, 9.581, 24.575], [7.288, 5.137, 18.292], [2.337, 2.896, 23.05], [10.045, 8.707, 17.232], [5.836, 8.145, 23.055], [0.314, 1.118, 20.333], [4.087, 6.742, 22.569], [5.844, 2.541, 20.85], [9.338, 9.577, 24.58], [7.587, 9.264, 22.763], [2.336, 1.52, 24.522], [9.412, 2.576, 20.954], [3.646, 2.737, 14.766], [4.089, 0.231, 24.147], [0.466, 6.744, 20.507], [5.797, 3.646, 18.707], [2.338, 6.771, 24.525], [0.587, 9.264, 22.76], [0.59, 6.743, 22.568], [5.896, 7.873, 20.876], [0.587, 4.014, 22.757], [5.837, 2.897, 23.05], [7.588, 0.23, 24.148], [2.335, 4.329, 24.576], [7.586, 6.744, 22.569], [1.948, 2.945, 20.856], [4.086, 1.493, 22.566], [7.588, 5.48, 24.149], [0.59, 1.492, 22.564], [9.338, 2.896, 23.049], [0.521, 10.169, 18.673], [5.839, 4.325, 24.579], [5.327, 10.082, 16.425], [4.087, 5.48, 24.151], [7.589, 1.492, 22.565], [1.168, 5.946, 17.098], [0.588, 5.48, 24.148], [9.338, 6.767, 24.523], [2.32, 9.23, 19.052], [4.088, 4.015, 22.762], [3.65, 7.435, 18.6], [9.338, 8.146, 23.054], [2.276, 0.391, 20.446], [4.091, 9.267, 22.758], [9.338, 1.516, 24.518], [9.014, 0.011, 20.419], [2.339, 8.147, 23.053], [4.263, 1.098, 20.324], [0.588, 0.231, 24.146], [10.334, 10.446, 16.241], [4.506, 8.295, 16.962], [2.392, 8.088, 20.858], [5.837, 9.574, 24.584], [3.869, 7.975, 14.815], [9.338, 4.327, 24.577], [9.916, 5.208, 20.045], [9.102, 4.165, 18.646], [6.373, 0.016, 20.03], [4.159, 6.827, 20.44], [5.839, 1.515, 24.517], [7.588, 4.015, 22.76], [5.835, 6.766, 24.525], [10.337, 2.219, 18.594], [0.909, 7.469, 18.64], [1.882, 4.428, 18.462], [4.952, 5.172, 14.529], [9.778, 6.439, 13.822], [9.152, 1.482, 13.547], [6.237, 10.476, 17.939], [5.628, 7.19, 14.182], [7.364, 6.957, 17.308], [2.362, 5.595, 20.721], [3.158, 0.259, 14.644], [2.714, 9.276, 17.022], [8.566, 7.91, 15.834], [0.339, 1.359, 17.062], [4.002, 4.32, 15.531], [1.311, 8.795, 14.041], [3.616, 0.589, 16.678], [2.833, 9.122, 13.916], [7.651, 2.763, 18.918], [9.38, 7.944, 20.971], [8.655, 7.946, 18.498], [4.976, 6.66, 12.654], [0.598, 7.497, 16.143], [2.742, 4.089, 19.834], [5.804, 7.05, 16.003]]}, "structure_after_r2SCAN": {"cell_angstrom": [10.5, 10.5, 30.0], "elements": "Si Si O O O Si O Si Si O O Si O O Si O O O O O O Si O O Si Si Si Si O O O Si O O O O Si O Si O O O O O Si O O O Si O O Si O Si O O Si O O O Si O Si O O O O O Si O Si O Hf O Hf O O O O O O O O O Hf Hf Hf Hf O O O O O O O Hf Hf Hf O O O O O Hf Hf O O O O Hf O Hf O O O Hf O Hf Hf O Hf O O Hf O O O O Hf Hf Hf O Hf O O O O O Hf O Hf O O O O O O O O O V V Mg O O O O V V O Mg V O O O O O V O", "tags": "1101001110111000010010110100001001100010000000110111110001011111001110111111111111212121212221121122212222212222121221221212122121211121211112221111111111111111111111111", "positions_angstrom": [[10.018, 5.177, 12.789], [6.72, 8.159, 9.483], [6.332, 1.3, 5.416], [3.608, 4.466, 11.875], [5.314, 8.679, 8.624], [4.929, 1.329, 6.27], [3.413, 1.446, 12.342], [7.782, 4.131, 10.809], [2.789, 1.613, 13.829], [9.841, 3.925, 7.143], [6.309, 4.75, 11.187], [10.206, 2.358, 14.214], [1.372, 3.097, 11.495], [1.359, 10.039, 5.663], [8.41, 9.022, 7.61], [3.289, 8.158, 5.843], [5.456, 6.79, 6.639], [8.978, 5.011, 11.522], [3.045, 9.826, 7.856], [9.927, 9.384, 7.181], [4.397, 6.318, 10.263], [8.284, 3.799, 7.605], [1.784, 0.76, 10.403], [4.011, 10.092, 18.846], [10.483, 0.13, 6.308], [8.584, 7.408, 14.252], [7.74, 1.018, 6.19], [6.879, 6.454, 7.334], [4.402, 2.863, 6.35], [0.426, 1.409, 7.178], [9.844, 1.336, 10.983], [3.821, 6.833, 6.622], [3.861, 0.31, 5.58], [6.018, 8.815, 13.539], [9.965, 3.838, 13.667], [8.003, 7.577, 7.005], [0.567, 2.962, 7.569], [3.082, 6.84, 8.1], [0.735, 2.0, 10.487], [7.867, 2.301, 7.177], [8.279, 9.181, 9.202], [9.19, 0.723, 5.437], [6.716, 6.516, 8.953], [3.444, 5.372, 5.996], [4.472, 10.071, 8.629], [1.948, 3.514, 6.995], [2.537, 5.19, 15.818], [4.266, 0.055, 10.156], [2.856, 9.693, 6.225], [7.187, 6.558, 13.961], [7.723, 2.678, 11.519], [3.328, 5.755, 9.224], [6.674, 8.278, 11.078], [8.544, 1.368, 11.971], [8.104, 3.951, 9.197], [0.556, 2.949, 9.187], [3.469, 4.04, 6.945], [1.197, 1.831, 13.85], [7.447, 10.14, 6.972], [10.039, 2.395, 15.828], [4.889, 5.441, 11.526], [2.973, 9.421, 12.128], [2.029, 4.568, 11.435], [1.059, 5.462, 12.358], [3.98, 4.497, 8.45], [5.157, 0.792, 7.803], [1.99, 5.274, 9.974], [7.5, 0.123, 11.913], [3.096, 0.288, 11.24], [7.414, 4.981, 6.909], [7.178, 9.113, 12.402], [8.532, 8.574, 13.113], [7.538, 8.625, 20.001], [5.511, 1.516, 17.955], [7.563, 1.429, 20.46], [1.853, 1.478, 16.921], [7.727, -0.042, 17.725], [4.787, 3.975, 16.929], [9.868, 4.939, 17.048], [4.467, 4.84, 19.761], [3.721, 2.577, 19.195], [6.094, 8.424, 18.223], [2.203, 9.417, 24.532], [7.172, 5.039, 18.24], [2.201, 2.732, 23.007], [9.966, 8.607, 17.198], [5.7, 7.981, 23.012], [0.191, 0.986, 20.29], [3.951, 6.578, 22.526], [5.716, 2.408, 20.802], [9.202, 9.413, 24.537], [7.451, 9.1, 22.72], [2.2, 1.356, 24.479], [9.289, 2.427, 20.913], [3.574, 2.702, 14.711], [3.953, 0.067, 24.104], [0.333, 6.613, 20.465], [5.686, 3.528, 18.686], [2.202, 6.607, 24.482], [0.451, 9.1, 22.716], [0.454, 6.579, 22.525], [5.752, 7.73, 20.829], [0.451, 3.85, 22.714], [5.701, 2.733, 23.007], [7.452, 0.066, 24.105], [2.199, 4.165, 24.533], [7.45, 6.58, 22.526], [1.808, 2.803, 20.792], [3.95, 1.329, 22.523], [7.452, 5.316, 24.105], [0.454, 1.328, 22.521], [9.202, 2.732, 23.006], [0.424, 10.053, 18.631], [5.703, 4.161, 24.536], [5.211, 9.977, 16.407], [3.951, 5.316, 24.107], [7.453, 1.328, 22.522], [1.066, 5.851, 17.06], [0.452, 5.316, 24.104], [9.202, 6.603, 24.479], [2.213, 9.109, 19.023], [3.952, 3.851, 22.718], [3.534, 7.302, 18.564], [9.202, 7.982, 23.011], [2.166, 0.257, 20.409], [3.955, 9.103, 22.715], [9.202, 1.352, 24.475], [8.892, -0.124, 20.363], [2.203, 7.983, 23.009], [4.134, 0.974, 20.285], [0.452, 0.067, 24.103], [10.222, 10.35, 16.202], [4.402, 8.186, 16.954], [2.26, 7.947, 20.82], [5.701, 9.41, 24.541], [3.802, 7.915, 14.762], [9.202, 4.163, 24.534], [9.801, 5.077, 19.977], [8.977, 4.064, 18.567], [6.252, -0.117, 19.999], [4.016, 6.677, 20.41], [5.703, 1.351, 24.474], [7.452, 3.851, 22.717], [5.699, 6.602, 24.482], [10.214, 2.092, 18.546], [0.798, 7.35, 18.603], [1.774, 4.283, 18.39], [4.915, 5.151, 14.528], [9.716, 6.385, 13.791], [9.101, 1.423, 13.495], [6.116, 10.374, 17.914], [5.571, 7.143, 14.171], [7.29, 6.87, 17.264], [2.228, 5.452, 20.662], [3.081, 0.191, 14.6], [2.609, 9.172, 16.992], [8.498, 7.854, 15.794], [0.228, 1.264, 17.016], [3.94, 4.27, 15.494], [1.258, 8.706, 13.996], [3.495, 0.474, 16.652], [2.773, 9.055, 13.865], [7.543, 2.659, 18.888], [9.24, 7.792, 20.924], [8.558, 7.857, 18.45], [4.95, 6.607, 12.632], [0.524, 7.4, 16.096], [2.609, 3.949, 19.778], [5.737, 6.996, 15.982]]}, "run_times": ["melt and quench of 2 cells with the learned potential PET-MAD, 64 runs (169 atoms): 4,422 to 5,879 s each on 4 vCPUs (AMD EPYC).", "r²SCAN relaxation, 128 runs (169 atoms): 109 to 1,428 s each on 16 vCPUs (AMD EPYC, Intel Xeon).", "HSE06 single point, 4 runs (169 atoms): 686 to 1,022 s each on 16 vCPUs (AMD EPYC)."]}